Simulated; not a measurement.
{"material": "amorphous Ti₀.₈Tm₀.₂O₁.₉ on 4H-SiC", "family": "amorphous insulators on GaN and silicon carbide", "design": {"channel": "4H-SiC", "host": "Ti", "guest": "Tm", "share": 0.2, "nitrogen": 0}, "what": "band alignment of amorphous Ti₀.₈Tm₀.₂O₁.₉ on 4H-SiC(0001)", "method": "The line-up is the mean of 10 stacks in r²SCAN, and the insulator's edges are the median of 6 vibrating cells in dielectric-dependent PBE0. All were quenched with the learned potential PET-MAD. The channel's edges are HSE06's, with spin–orbit coupling. The code is our DFT code, but for the channel's lattice and spin–orbit shift and the permittivity, which are VASP's. The interfaces are abrupt, with no interlayer. A stack has a gap if r²SCAN gives it over 0.3 eV at its one k-point. The others are averaged in, and the barriers are unsound if they are the majority. The optical permittivity is from r²SCAN in VASP.", "check_against_measurements": {"summary": "Barriers for holes were compared with 18 photoemission values from three groups, mostly of simple oxides on GaN. A change of insulator within one group's values was 0.63 eV off, against 1.03 eV for predicting no change, but among the metal oxides alone it was hardly better than predicting no change. Barriers for electrons failed the same check (1.6 eV off, no better than no change), and oxynitrides, the interface's own dipole and the other properties are unchecked.", "properties": {"barrier for holes": {"bar": "missed, with an error in a change of 0.63 eV, where 0.5 was allowed and predicting no change gives 1.03", "least_change_taken_as_resolved": "0.65 eV"}}, "failed": {"barrier for electrons": "an error in a change of 1.63 eV, against a bar of 0.50 and 1.60 for predicting no change"}}, "known_limit": "Against 12 measured cases on GaN and SiC, ten of this method's conduction edges were within about 0.8 eV, as often high as low. MgO's was about 3 eV too low, and that of an oxide of Al and Ti 1.5 eV too high. So a change in the barrier for electrons between insulators was no better than predicting none. Where our DFT code holds a lanthanide's 4f shell in the core, it uses pslibrary's PAW files with an added f projector. That projector was set by agreement with VASP, so a repeat in VASP isn't wholly independent.", "caveats": ["The learned potential treated Tm as Lu. DFT has Tm with its 4f shell in the core, so the edges leave out any 4f levels.", "By our own rule, a cell is partly crystallised if its cations' strongest Bragg peak is over half a perfect crystal's. Glassy ones have 0.15 to 0.4 of it, and some lie between.", "The hybrid's gaps of these glasses can miss those of real films by about 2 eV either way. Silica's is 9.9 eV against a measured 8.9 (Afanas'ev and Stesmans, 2000), and MgO's barriers on GaN are 2.3 eV for holes and 0.1 for electrons, against a measured 1.2 and 2.8 (Supardan and colleagues, 2019)."], "percent_of_stacks_with_a_gap": 100.0, "channel_gap_ev": 3.137, "values": {"electron_barrier_ev": -0.331, "hole_barrier_ev": 2.017, "insulator_gap_ev": 4.822}, "standard_errors_of_sampling": {"electron_barrier_ev": 0.062, "hole_barrier_ev": 0.062, "insulator_gap_ev": 0.056}, "partly_crystallised_but_counted_with_the_rest": {"stacks": "0 of 10", "cells_of_the_glass": "0 of 6"}, "definitions": "The barrier for holes is the channel's valence edge less the insulator's, and that for electrons is the insulator's conduction edge less the channel's. By our own rule, the glass's valence edge passes over one filled level for every 20 anions, which in oxides usually puts it 0.2 to 0.7 eV under the highest, and with nitrogen can put it further. Its conduction edge passes over up to as many empty levels that are spread over fewer than ten atoms.", "run_times": ["r²SCAN and HSE06 on the channel's crystal in our DFT code (8 atoms): 8 s on 16 vCPUs (Intel Xeon).", "melt, quench and vibrations of the glass with PET-MAD, 6 runs (116 atoms): 1,499 to 2,337 s each on 4 vCPUs (AMD EPYC, Intel Xeon).", "r²SCAN relaxation of the glass in our DFT code, 6 runs (116 atoms): 326 to 1,073 s each on 16 vCPUs (AMD EPYC, Intel Xeon).", "levels of the glass in our DFT code, once with HSE06 and twice with dielectric-dependent PBE0, 6 runs (116 atoms): 380 to 905 s each on 16 vCPUs (AMD EPYC, Intel Xeon).", "melt and quench of the insulator on the channel with PET-MAD, 10 runs (267 atoms): 1,187 to 3,326 s each on 16 vCPUs (AMD EPYC, Intel Xeon).", "r²SCAN relaxation of the stack in our DFT code, 10 runs (363 atoms): 190 to 526 s each on 16 vCPUs (AMD EPYC, Intel Xeon)."]}